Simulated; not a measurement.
{"formula": "TiO(SO4)·H2O", "space_group": "P2_12_12_1", "property": "phonon spectrum", "method": {"name": "harmonic phonons by finite displacements in r²SCAN", "program": "The DFT code for the forces and phonopy 4.13 for the interpolation, with our own scripts for the force constants and sums", "known_error": "In our tests of r²SCAN on insulators without moments, the highest optical frequency at Γ, without any longitudinal shift, was typically 1.3% from the measured one (91 crystals) and the entropy at 298 K 1.2% (62), with nine in ten within about 6 and 4%, but one soft polar mode was 30% too low."}, "notes": ["The force constants are from frozen waves at 8 distinct wavevectors, on a superlattice that is at least 10 Å across.", "The LO–TO splitting is from Born charges and ε∞ found by perturbation theory with r²SCAN.", "The optical frequencies at Γ are without the shift of the longitudinal modes.", "The sums over the modes are given whether or not the crystal survives to each temperature, and leave out anharmonicity and thermal expansion.", "An instability between the calculated wavevectors could be missed, as could a weak one to a uniform strain.", "The Debye temperature is that of a Debye spectrum with the same mean frequency, and can lie far from the usual one, which rests on the sound waves.", "Wavevectors q are in the reciprocal axes of the conventional cell.", "The remaining notes are on the crystal's structure and ground state.", "In a wide-gap oxide of Ti, V, Nb, Ta, Mo or W, the gap in r²SCAN is typically 0 to 15% below the measured edge of absorption, by our tests."], "caution": "Some of these results are doubtful; see the notes after them.", "structure": {"cell": {"a": 5.1, "b": 8.654, "c": 9.822}, "sites": [["Ti", "4a", 0.2437, 0.2114, 0.3794], ["H", "4a", 0.0727, 0.0752, 0.9502], ["H", "4a", 0.1143, 0.9274, 0.4689], ["S", "4a", 0.2334, 0.5847, 0.3241], ["O", "4a", 0.0342, 0.1374, 0.2108], ["O", "4a", 0.0399, 0.7321, 0.0212], ["O", "4a", 0.0728, 0.337, 0.738], ["O", "4a", 0.2193, 0.3876, 0.9685], ["O", "4a", 0.2348, 0.0226, 0.9256], ["O", "4a", 0.251, 0.5845, 0.7922]], "relaxed_in": "r²SCAN", "starting_structure": "a calculated one from the Materials Project"}, "values": {"has_imaginary_modes": false, "highest_frequency_cm-1": 3601, "optical_frequencies_at_gamma_cm-1": [34, 63, 74, 77, 84, 96, 102, 115, 118, 118, 123, 126, 133, 138, 142, 142, 145, 150, 156, 159, 169, 170, 174, 176, 178, 185, 192, 208, 210, 212, 215, 222, 231, 234, 239, 259, 259, 268, 281, 297, 299, 315, 323, 355, 363, 409, 410, 413, 416, 419, 423, 427, 428, 436, 440, 443, 458, 466, 476, 476, 479, 490, 500, 521, 542, 552, 565, 569, 585, 586, 588, 619, 622, 625, 626, 635, 635, 647, 648, 657, 664, 667, 670, 746, 749, 761, 762, 855, 944, 987, 990, 1028, 1031, 1052, 1053, 1088, 1093, 1098, 1099, 1122, 1140, 1184, 1198, 1214, 1241, 1591, 1593, 1600, 1602, 3441, 3442, 3447, 3448, 3577, 3577, 3578, 3579], "highest_longitudinal_frequency_at_gamma_cm-1": 3593, "frequencies_at_zone_boundary_cm-1": {"q = (0, 0, 1/2)": [40, 40, 50, 50, 54, 54, 73, 73, 98, 98, 109, 109, 122, 122, 126, 126, 137, 137, 149, 149, 161, 161, 164, 164, 172, 172, 178, 178, 187, 187, 205, 205, 212, 212, 223, 223, 250, 250, 263, 263, 292, 292, 301, 301, 317, 317, 369, 369, 408, 408, 418, 418, 419, 419, 428, 428, 440, 440, 462, 462, 466, 466, 480, 480, 495, 495, 546, 546, 559, 559, 580, 580, 591, 591, 621, 621, 629, 629, 640, 640, 647, 647, 660, 660, 672, 672, 748, 748, 762, 762, 940, 940, 989, 989, 1031, 1031, 1052, 1052, 1091, 1091, 1099, 1099, 1131, 1131, 1205, 1205, 1250, 1250, 1592, 1592, 1602, 1602, 3445, 3445, 3448, 3448, 3577, 3577, 3579, 3579], "q = (0, 1/2, 0)": [44, 44, 59, 59, 83, 83, 89, 89, 105, 105, 111, 111, 118, 118, 126, 126, 136, 136, 147, 147, 152, 152, 155, 155, 164, 164, 173, 173, 190, 190, 202, 202, 215, 215, 219, 219, 246, 246, 267, 267, 280, 280, 297, 297, 344, 344, 358, 358, 411, 411, 419, 419, 425, 425, 433, 433, 448, 448, 452, 452, 478, 478, 488, 488, 505, 505, 520, 520, 556, 556, 578, 578, 590, 590, 614, 614, 624, 624, 639, 639, 644, 644, 663, 663, 665, 665, 752, 752, 759, 759, 878, 878, 1027, 1027, 1042, 1042, 1078, 1078, 1088, 1088, 1103, 1103, 1146, 1146, 1190, 1190, 1229, 1229, 1592, 1592, 1604, 1604, 3441, 3441, 3450, 3450, 3577, 3577, 3580, 3580], "q = (1/2, 1/2, 0)": [44, 44, 73, 73, 96, 96, 104, 104, 106, 106, 112, 112, 126, 126, 139, 139, 156, 156, 165, 165, 171, 171, 174, 174, 194, 194, 201, 201, 204, 204, 220, 220, 235, 235, 238, 238, 263, 263, 278, 278, 283, 283, 297, 297, 309, 309, 313, 313, 419, 419, 420, 420, 427, 427, 430, 430, 448, 448, 458, 458, 471, 471, 472, 472, 502, 502, 517, 517, 556, 556, 581, 581, 606, 606, 613, 613, 638, 638, 650, 650, 673, 673, 676, 676, 759, 759, 759, 759, 786, 786, 819, 819, 1002, 1002, 1009, 1009, 1054, 1054, 1055, 1055, 1169, 1169, 1182, 1182, 1193, 1193, 1205, 1205, 1589, 1589, 1590, 1590, 3439, 3439, 3440, 3440, 3596, 3596, 3600, 3600], "q = (0, 1/2, 1/2)": [52, 52, 56, 56, 81, 81, 86, 86, 107, 107, 109, 109, 118, 118, 119, 119, 140, 140, 145, 145, 155, 155, 156, 156, 167, 167, 181, 181, 187, 187, 199, 199, 211, 211, 233, 233, 248, 248, 252, 252, 277, 277, 303, 303, 324, 324, 365, 365, 415, 415, 415, 415, 426, 426, 438, 438, 441, 441, 470, 470, 470, 470, 479, 479, 512, 512, 516, 516, 567, 567, 569, 569, 590, 590, 616, 616, 624, 624, 643, 643, 643, 643, 662, 662, 665, 665, 752, 752, 759, 759, 879, 879, 1029, 1029, 1039, 1039, 1080, 1080, 1085, 1085, 1108, 1108, 1114, 1114, 1217, 1217, 1228, 1228, 1592, 1592, 1603, 1603, 3444, 3444, 3448, 3448, 3577, 3577, 3579, 3579], "q = (1/2, 1/2, 1/2)": [58, 58, 58, 58, 100, 100, 100, 100, 111, 111, 111, 111, 131, 131, 131, 131, 154, 154, 154, 154, 184, 184, 184, 184, 195, 195, 195, 195, 209, 209, 209, 209, 234, 234, 234, 234, 272, 272, 272, 272, 288, 288, 288, 288, 313, 313, 313, 313, 420, 420, 420, 420, 432, 432, 432, 432, 448, 448, 448, 448, 471, 471, 471, 471, 510, 510, 510, 510, 566, 566, 566, 566, 613, 613, 613, 613, 644, 644, 644, 644, 674, 674, 674, 674, 759, 759, 759, 759, 802, 802, 802, 802, 1006, 1006, 1006, 1006, 1054, 1054, 1054, 1054, 1173, 1173, 1173, 1173, 1202, 1202, 1202, 1202, 1590, 1590, 1590, 1590, 3439, 3439, 3439, 3439, 3598, 3598, 3598, 3598], "q = (1/2, 0, 0)": [78, 78, 85, 85, 87, 87, 100, 100, 115, 115, 120, 120, 126, 126, 140, 140, 142, 142, 162, 162, 172, 172, 178, 178, 185, 185, 201, 201, 205, 205, 212, 212, 231, 231, 239, 239, 262, 262, 276, 276, 287, 287, 297, 297, 302, 302, 319, 319, 418, 418, 422, 422, 425, 425, 429, 429, 440, 440, 452, 452, 460, 460, 476, 476, 500, 500, 527, 527, 555, 555, 579, 579, 602, 602, 623, 623, 640, 640, 655, 655, 671, 671, 678, 678, 758, 758, 760, 760, 788, 788, 819, 819, 1001, 1001, 1010, 1010, 1048, 1048, 1060, 1060, 1168, 1168, 1183, 1183, 1195, 1195, 1202, 1202, 1589, 1589, 1591, 1591, 3438, 3438, 3441, 3441, 3596, 3596, 3600, 3600], "q = (1/2, 0, 1/2)": [80, 80, 81, 81, 94, 94, 98, 98, 112, 112, 114, 114, 129, 129, 135, 135, 147, 147, 156, 156, 167, 167, 171, 171, 199, 199, 204, 204, 208, 208, 212, 212, 234, 234, 237, 237, 269, 269, 270, 270, 288, 288, 290, 290, 310, 310, 315, 315, 421, 421, 422, 422, 424, 424, 428, 428, 438, 438, 448, 448, 461, 461, 473, 473, 508, 508, 523, 523, 562, 562, 569, 569, 604, 604, 626, 626, 648, 648, 649, 649, 670, 670, 678, 678, 759, 759, 760, 760, 799, 799, 806, 806, 1006, 1006, 1006, 1006, 1048, 1048, 1060, 1060, 1170, 1170, 1175, 1175, 1200, 1200, 1203, 1203, 1589, 1589, 1591, 1591, 3440, 3440, 3440, 3440, 3598, 3598, 3598, 3598]}, "dispersion_cm-1": {"(ζ, 0, 0)": {"ζ = 0": [0, 0, 0, 40, 63, 74, 77, 84, 96, 102, 115, 118, 119, 123, 125, 134, 138, "…", 3459, 3577, 3577, 3578, 3593], "ζ = 1/4*": [45, 45, 53, 74, 82, 84, 85, 95, 100, 110, 110, 114, 125, 127, 128, 131, "…", 3450, 3587, 3588, 3588, 3598], "ζ = 1/2": [78, 78, 85, 85, 87, 87, 100, 100, 115, 115, 120, 120, 126, 126, 140, 140, 142, 142, 162, 162, 172, 172, 178, 178, 185, 185, 201, 201, 205, 205, "…", 1591, 1591, 3438, 3438, 3441, 3441, 3596, 3596, 3600, 3600]}, "(0, ζ, 0)": {"ζ = 0": [0, 0, 0, 34, 63, 74, 77, 84, 96, 102, 115, 118, 118, 123, 125, 133, 138, "…", 3453, 3577, 3577, 3579, 3581], "ζ = 1/4*": [21, 34, 52, 57, 63, 77, 82, 83, 96, 109, 113, 113, 117, 121, 125, "…", 3449, 3452, 3577, 3577, 3579, 3581], "ζ = 1/2": [44, 44, 59, 59, 83, 83, 89, 89, 105, 105, 111, 111, 118, 118, 126, 126, 136, 136, 147, 147, 152, 152, 155, 155, 164, 164, 173, 173, 190, 190, "…", 1604, 1604, 3441, 3441, 3450, 3450, 3577, 3577, 3580, 3580]}, "(0, 0, ζ)": {"ζ = 0": [0, 0, 0, 34, 63, 74, 77, 84, 96, 102, 115, 118, 118, 123, 125, 133, 138, "…", 3449, 3577, 3578, 3578, 3579], "ζ = 1/4*": [20, 26, 32, 44, 60, 68, 74, 79, 98, 101, 106, 114, 120, 122, 127, "…", 3448, 3577, 3578, 3579, 3579], "ζ = 1/2": [40, 40, 50, 50, 54, 54, 73, 73, 98, 98, 109, 109, 122, 122, 126, 126, 137, 137, 149, 149, 161, 161, 164, 164, 172, 172, 177, 177, 187, 187, "…", 1602, 1602, 3445, 3445, 3448, 3448, 3577, 3577, 3579, 3579]}}, "density_of_states": {"bin_width_cm-1": 200, "percent_of_modes": [24, 16, 20, 14, 2, 10, 2, 3, 1, 0, 0, 0, 0, 0, 0, 0, 0, 7, 0]}, "mean_frequency_cm-1": 719, "mean_frequency_by_element_cm-1": {"Ti": 324, "H": 1658, "S": 684, "O": 478}, "debye_temperature_of_the_mean_frequency_K": 1380, "widest_gap_cm-1": 1833, "branch_groups": [{"branches": 48, "range_cm-1": [0, 375], "kinetic_energy_percent": {"O": 75, "Ti": 15}}, {"branches": 44, "range_cm-1": [408, 944], "kinetic_energy_percent": {"O": 56, "H": 26, "Ti": 10}}, {"branches": 16, "range_cm-1": [987, 1256], "kinetic_energy_percent": {"O": 68, "S": 30}}, {"branches": 4, "range_cm-1": [1589, 1605], "kinetic_energy_percent": {"H": 92}}, {"branches": 4, "range_cm-1": [3438, 3459], "kinetic_energy_percent": {"H": 95}}, {"branches": 4, "range_cm-1": [3577, 3601], "kinetic_energy_percent": {"H": 93}}], "zero_point_energy_meV_per_atom": 133.8, "vibrational_free_energy_meV_per_atom": {"50 K": 134, "100 K": 132, "200 K": 125, "298 K": 112, "600 K": 43, "1000 K": -95}, "vibrational_entropy_J_per_K_mol_atoms": {"50 K": 1.3, "100 K": 4.2, "200 K": 10.2, "298 K": 15.4, "600 K": 27.6, "1000 K": 38.4}, "isochoric_heat_capacity_J_per_K_mol_atoms": {"50 K": 2.5, "100 K": 6.2, "200 K": 11.4, "298 K": 14.8, "600 K": 19.8, "1000 K": 22.1}, "isochoric_specific_heat_at_298_K_J_per_g_K": 0.832, "mean_on_site_force_constant_N_per_m": {"Ti": 406, "H": 265, "S": 1216, "O": 386}, "rms_displacement_along_one_axis_at_298_K_Å": null, "rms_displacement_along_one_axis_at_0_K_Å": null, "rms_displacement_by_axis_at_298_K_Å": null}, "ground_state": {"method": "r²SCAN", "program": "dft", "energy_above_hull_meV_per_atom": 0, "magnetic_order": "none"}, "notes_on_the_results": {"notes": ["No mode is imaginary at the wavevectors that were calculated. Between them the interpolation dips to 21i cm⁻¹ in a few modes, which is probably its own error. Calculated directly at q = (1/8, 0, 0), where it gave 12i, the lowest mode is 27 cm⁻¹.", "The zone's boundary is listed only where a wave doubles the cell. The softest mode there has 64% of its kinetic energy on O, 19% on Ti and 15% on S. O moves furthest.", "The displacements are unsettled and may be far off, and the sums at 50 to 200 K are less sure than the rest, since they rest on the longest waves, which the interpolation makes too soft.", "The dispersion's lines are in the reciprocal axes of the conventional cell, and run from Γ up to the wave that doubles the primitive cell. A point with * is interpolated, which is least sure for the lowest branches, and can make a real mode imaginary. At ζ = 0 the longitudinal modes have their shift for that direction. Here the interpolation may well make the lowest modes too soft. Only the lowest and the highest modes are listed, and … stands for the rest."]}, "run_times": {"this_property": ["r²SCAN single point (40 atoms, 32 k-points): 52 s on 4 vCPUs (Intel Xeon).", "r²SCAN single point, 302 runs: from 13 s (40 atoms, 32 k-points) to 8.4 min (320 atoms, 8 k-points) on 16 vCPUs, summing to 5.2 h.", "r²SCAN DFPT permittivity and Born charges with their ground state (40 atoms, 24 k-points, further k-points of its own for the field's response): 38 s on 16 vCPUs (AMD EPYC).", "phonopy, phonon spectrum and thermal properties from given force constants (40 atoms): 11 s on 4 vCPUs (AMD EPYC).", "phonopy, phonon density of states from given force constants (40 atoms): 4 s on 4 vCPUs (AMD EPYC).", "phonopy, phonon dispersion from given force constants (40 atoms): 3 s on 4 vCPUs (AMD EPYC).", "Together these used 83 vCPU-hours."]}}